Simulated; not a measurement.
{"formula": "BaGe2As2", "space_group": "P4_2mc", "property": "relaxed structure and formation energy", "method": {"name": "r²SCAN+rVV10", "program": "dft", "known_error": "On compounds with a large volume per atom in our tests, it missed measured formation enthalpies by 0.06 eV per atom and volumes by 1.7% on average. Its competing phases and elements may have used any of our builds. Put on one zero, their energies agreed within 0.13 meV per atom in nine of ten, but about one magnetic run in fifty ended in another state."}, "notes": ["A learned potential took the relaxation's first steps, and DFT finished it. No distortion of lower symmetry was looked for, except any that an order of spins or orbitals brings, so the crystal may be unstable against one.", "The hull is built from a list of measured and predicted phases of these elements, in the same method. Most of those were relaxed by a learned potential and then loosely by DFT, which in a few left the potential's cell as it was.", "A label such as Ba1 counts that element's sites, in the structure's order.", "The formation energy is relative to bcc Ba, diamond Ge and grey As.", "Our list of phases has no other structure of this formula, so none was compared."], "caution": "Some of these results are doubtful; see the notes after them.", "structure": {"cell": {"a": 7.815, "c": 8.663}, "sites": [["Ba", "2a", 0, 0, 0], ["Ba", "2c", 0, 0.5, 0.023], ["Ge", "4e", 0.1633, 0.5, 0.6076], ["Ge", "4e", 0.3346, 0.5, 0.3673], ["As", "8f", 0.2307, 0.2457, 0.7555]], "relaxed_in": "r²SCAN+rVV10", "before_relaxation": {"source": "a measured one from the Crystallography Open Database", "space_group": "P4_2mc", "cell": {"a": 7.786, "c": 8.664}, "sites": [["Ba", "2a", 0, 0, 0], ["Ba", "2c", 0, 0.5, 0.0241], ["Ge", "4e", 0.1632, 0.5, 0.6068], ["Ge", "4e", 0.3351, 0.5, 0.3664], ["As", "8f", 0.229, 0.2453, 0.7558]]}}, "values": {"formation_energy_eV_per_atom": -0.634, "energy_above_hull_meV_per_atom": 0, "cohesive_energy_eV_per_atom": 3.93, "band_gap_eV": 0.39, "gap_is_direct": false, "least_direct_gap_eV": 0.57, "density_g_per_cm3": 5.43, "volume_Å3_per_atom": 26.46, "magnetic_order": "none", "dimensions_of_bonding": 3, "is_polar": true, "nearest_neighbours_Å": {"Ge–As": 2.42, "Ba–As": 3.38}, "neighbours": {"Ba1": "8 As (4 at 3.38 and 4 at 3.44 Å) [BaAs₈ cube]", "Ba2": "8 As (4 at 3.49 and 4 at 3.55 Å) [BaAs₈ cube]", "Ge1": "2 As at 2.42 Å and 2 Ge at 2.48 and 2.55 Å", "Ge2": "2 As at 2.42 Å and 2 Ge at 2.48 and 2.59 Å", "As": "2 Ge at 2.42 Å (100° apart) and 4 Ba at 3.38 to 3.55 Å"}, "shortest_distances_of_other_pairs_Å": {"Ba–Ge": 3.82, "Ba–Ba": 3.91}, "lowest_mixture_of_other_formulas": [{"formula": "Ba3Ge4As6", "space_group": "P2_1/m", "share_of_atoms": 0.867, "formation_energy_eV_per_atom": -0.71, "structure_is_by_analogy": true}, {"formula": "Ge", "share_of_atoms": 0.133}], "energy_above_that_mixture_meV_per_atom": -18}, "measured": ["Measured at an unlisted temperature: a = 7.786 Å and c = 8.664 Å (Zeitschrift für Naturforschung B 36, 415, 1981; COD 7222663). The relaxed volume is 0.7% larger. In the measured cell, the relaxed fractional coordinates put every atom within 0.02 Å of its measured place.", "Measured: density 5.37 g/cm³ (single crystal, measured density).", "Measured: volume 26.26 Å³/atom (diffraction)."], "notes_on_the_results": {"notes": ["With a gap as narrow as this crystal's, r²SCAN+rVV10 can put the wrong valley lowest, as it does in Ge.", "Through its 8 As, Ba1 shares faces with 4 Ba, and edges with 4 Ba. Through its 8 As, Ba2 shares faces with 2 Ba, edges with 4 Ba, and corners with 8 Ba. That count leaves out Ge.", "The relaxed crystal is itself among the listed phases, one from the Materials Project, and the Materials Project or the COD lists a sample in its space group.", "No moments survive from a start with parallel spins.", "The band gap is indirect, from Γ to a point near k = (0.3, 0, 0). At their nearest, the two edges' k-points lie 0.24 Å⁻¹ apart. The least direct gap lies at Γ. Here k is in the reciprocal axes of the conventional cell.", "In r²SCAN+rVV10, a gap as narrow as this crystal's is often half the real one, or less."]}, "run_times": {"relaxation_and_ground_state": ["r²SCAN+rVV10 single point (20 atoms, 3×3×3 k-mesh, spin-polarised): 38 s on 4 vCPUs (AMD EPYC).", "r²SCAN+rVV10 single point (20 atoms, 5×5×5 k-mesh): 12 s on 16 vCPUs (AMD EPYC).", "r²SCAN+rVV10 relaxation (20 atoms, 36 k-points, 5 steps): 13 s on 16 vCPUs (AMD EPYC).", "r²SCAN+rVV10 single point with band energies, 2 runs (20 atoms, 48 k-points): 14 s (bands at 16 k-points) and 31 s (bands at 46 k-points) on 16 vCPUs (AMD EPYC).", "Together these used 21 vCPU-minutes."]}}